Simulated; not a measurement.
{"formula": "TaFe5Al4", "space_group": "P4/mmm", "property": "altermagnetism and spin splitting", "method": {"name": "r²SCAN", "program": "dft", "known_error": "Its classing of a given order agreed with a second analysis for all 137 antiferromagnets in our tests, so it is as sure as the calculated order and structure."}, "notes": ["In the calculated order, spins are parallel out to 2.63 Å, and opposed in all of the Fe2–Fe3 pairs at 2.83 Å and in none of the Fe2–Fe2 pairs at 2.97 Å. An element's sites are numbered as they come in the structure. The real crystal's pattern can be another.", "The values leave out spin–orbit coupling.", "The remaining notes are on the crystal's structure and ground state.", "r²SCAN puts the magnetic metals Cr, Fe and Co too low in energy beside many of their compounds, so one that has been made can seem unstable, most of all where that element is among its competing phases.", "r²SCAN can give a metal moments that are too large, or that the real one lacks, and can choose the wrong order."], "caution": "The crystal's structure or ground state is in some doubt; see the notes after the results.", "values": {"is_altermagnet": false, "largest_spin_moment_within_a_sphere_μB": 2.17}, "structure": {"cell": {"a": 3.031, "c": 13.894}, "sites": [["Ta", "1a", 0, 0, 0], ["Fe", "1d", 0.5, 0.5, 0.5], ["Fe", "2h", 0.5, 0.5, 0.107], ["Fe", "2h", 0.5, 0.5, 0.3105], ["Al", "2g", 0, 0, 0.2068], ["Al", "2g", 0, 0, 0.4032]], "relaxed_in": "r²SCAN", "starting_structure": "a calculated one from the Alexandria database"}, "ground_state": {"method": "r²SCAN", "program": "dft", "energy_above_hull_meV_per_atom": 89, "magnetic_order": "antiferromagnetic"}, "notes_on_the_results": {"notes": ["It isn't an altermagnet, since a translation takes one spin's atoms to the other's, which makes the two spins' bands the same at every k-point. None of the orders that were searched is one.", "The remaining notes are on the crystal's structure and ground state.", "In its magnetic order, a distortion strains the crystal by up to 1.7%, which is averaged out in the structure that is given."]}}